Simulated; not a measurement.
{"formula": "LaBiOS2", "space_group": "P4/nmm", "property": "electronic permittivity and Born charges", "method": {"name": "HSE06 perturbation theory, with the ions held, on the structure from r²SCAN+rVV10", "program": "dft", "known_error": "In our tests of HSE06 on 19 crystals without moments, the electronic permittivity was typically 2% from the measured one, and at worst 35% too low."}, "notes": ["The indices and the reflectance, at normal incidence, hold well below the gap and above the vibrations, and the polarisability is by Clausius and Mossotti's relation. A single permittivity is a mean over directions, and the single index and the reflectance follow from the mean electronic permittivity. The principal indices are listed lowest first, and the birefringence is their spread.", "Tensors have x along a and y in the plane of a and b, and a Born tensor is that of the atom at its site's listed position, with a row for each direction of the field. An element's sites are numbered in the structure's order.", "The remaining notes are on the crystal's structure and ground state.", "The ground state's two gaps alone don't show whether spin–orbit coupling has inverted the bands.", "Without spin–orbit coupling, the gap in r²SCAN+rVV10 of a compound of Pb, Bi or Po can be far wider than the real one, as it is in PbTe and Bi₂Te₃.", "With spin–orbit coupling a gap in r²SCAN+rVV10 is usually too narrow, unless the bands are inverted, so it needn't be nearer the real one than the gap without."], "caution": "Some of these results are doubtful; see the notes after them.", "values": {"electronic_permittivity": 10.8, "refractive_index": 3.28, "principal_refractive_indices": [2.524, 3.605, 3.605], "birefringence": 1.081, "reflectance_below_the_gap": 0.284, "electronic_polarisability_Å3_per_formula_unit": 20.7, "electronic_permittivity_tensor": [[13.0, 0, 0], [0, 13.0, 0], [0, 0, 6.37]], "born_charges_e": [{"site": "La", "mean": 4.47, "tensor": [[4.33, 0, 0], [0, 4.33, 0], [0, 0, 4.77]]}, {"site": "Bi", "mean": 5.76, "tensor": [[6.92, 0, 0], [0, 6.92, 0], [0, 0, 3.46]]}, {"site": "O", "mean": -3.15, "tensor": [[-2.92, 0, 0], [0, -2.92, 0], [0, 0, -3.61]]}, {"site": "S1", "mean": -5.12, "tensor": [[-6.91, 0, 0], [0, -6.91, 0], [0, 0, -1.53]]}, {"site": "S2", "mean": -1.97, "tensor": [[-1.41, 0, 0], [0, -1.41, 0], [0, 0, -3.08]]}]}, "structure": {"origin_choice": 2, "cell": {"a": 4.031, "c": 13.976}, "sites": [["La", "2c", 0.25, 0.25, 0.0895], ["Bi", "2c", 0.25, 0.25, 0.6303], ["O", "2a", 0.75, 0.25, 0], ["S", "2c", 0.25, 0.25, 0.3902], ["S", "2c", 0.25, 0.25, 0.8084]], "relaxed_in": "r²SCAN+rVV10", "starting_structure": "a calculated one from the Materials Project"}, "ground_state": {"method": "r²SCAN+rVV10", "program": "dft", "energy_above_hull_meV_per_atom": 0, "magnetic_order": "none"}, "notes_on_the_results": {"notes": ["Where the gap without exact exchange is narrow or closed, as it is here, HSE06's electronic permittivity can be far off. In our test on PbS, as HSE06 relaxed it, it was 24% too low.", "Spin–orbit coupling more than halves the gap in r²SCAN+rVV10, so these values, which leave it out, may be far off.", "The structure's stability wasn't tested in HSE06. In r²SCAN+rVV10 a vibration at Γ is imaginary, at 74i cm⁻¹.", "The remaining notes are on the crystal's structure and ground state.", "Learned potentials relaxed some other structures of this formula and put them higher, and DFT didn't calculate them, so one may still be lower."]}, "run_times": {"this_property": ["HSE06 single point (10 atoms, 32 k-points): 20 s on 16 vCPUs (AMD EPYC).", "HSE06 DFPT permittivity and Born charges with their ground state (10 atoms, 32 k-points, 576-point k-mesh for the field's response in a reduced basis, 9-point k-mesh for the exact exchange in that response): 13 min on 32 vCPUs (AMD EPYC).", "Together these used 7.2 vCPU-hours."]}}